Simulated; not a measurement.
{"material": "I4/mcm V₅Si₃(110) on P4₂/mnm MoO₂(100)", "family": "joints between two conductors", "design": {"substrate": "MoO2 P4_2/mnm", "film": "V5Si3", "fit": 1}, "method": "One abrupt interface between two stoichiometric slabs in vacuum, at 0 K, with the film strained to the substrate. Indices are on the axes of each space group's standard setting. Each crystal was relaxed beforehand in r²SCAN+rVV10 in VASP. The learned potential PET-MAD ranked its faces and endings, and with D3 chose the arrangement, and but for magnetic metals and some other magnets set the film's thinning and inner displacements and each slab's far face, which DFT holds as they are. r²SCAN+rVV10 in our DFT code (PAW, 480 eV, dipole correction) relaxed up to 6 Å on each side of the interface, and the same atoms of each slab alone, for up to three pairs of endings. The values are those of the pair with the highest work of separation less the cost of its two cuts, which is the potential's less what the bare slabs gain in DFT.", "check_against_measurements": {"summary": "The works were compared with published values for 30 pairs. The 6 pairs of solid elements, whose values rest on estimated surface energies, were 0.27 J/m² off (root mean square), but the 24 of a metal on a carbide, nitride or boride, mostly measured as liquid drops and then raised by 28% (the median by which the solid metals' calculated surface energies exceed their liquids' measured surface tensions), were 1.3 J/m² too high on average, and their differences hardly beat predicting none (1.15 against 1.26 J/m²). The work functions of 41 faces, nearly all of elements, were 0.31 eV off, and 0.11 eV too low on average. Works between other compounds, and the distance, are unchecked. About a fifth of the library was added after this comparison: most of its magnets, ordered alloys and semimetals, every crystal of over 24 atoms, and those with Pr, Nd or a noble gas.", "properties": {"work of separation": {"bar": "missed, with an error in a change of 1.18 J/m², against a bar of 0.45 and 1.44 for predicting no change", "least_change_taken_as_resolved": "1.45 J/m²"}, "contact potential": {"bar": "missed, with an error in a change of 0.41 eV, against a bar of 0.30 and 0.82 for predicting no change", "least_change_taken_as_resolved": "0.45 eV"}}}, "warnings": ["MoO₂ is taken to have no magnetic order, and so has no spin here, whether or not r²SCAN would give it a moment.", "Nothing tests how far the two crystals would react in time, or whether this interface could be grown. Other faces, endings or oxygen contents can give very different values."], "caution": "Some of these results are doubtful; see the notes after them.", "substrate": {"formula": "MoO2", "space_group": "P4_2/mnm", "lattice_lengths_A": [4.912, 4.912, 2.706], "face": "(100)", "cells_in_the_ending": 1, "outer_planes_before_relaxing": "O, Mo at 1.1 Å, O at 2.1 Å, O at 2.5 Å", "on_the_relaxed_bare_face": "each element's outermost atom lies at a depth of 0.0 Å for O and 1.4 Å for Mo", "bare_work_function_eV": 6.11}, "film": {"formula": "V5Si3", "space_group": "I4/mcm", "lattice_lengths_A": [9.34, 9.34, 4.69], "face": "(110)", "cells_in_the_ending": 1, "outer_planes_before_relaxing": "V₂Si, V₂ at 1.0 Å, V₂Si₂ at 2.3 Å", "on_the_relaxed_bare_face": "each element's outermost atom lies at a depth of 0.0 Å for Si and 0.1 Å for V", "note": "The lattice lengths are the unstrained crystal's, and the bare levels the strained film's.", "bare_work_function_eV": 3.97}, "fit": "2 cells of V₅Si₃(110) on 5 of MoO₂(100), with [001] along [010], in 66.5 Å² and 139 atoms; the film is strained by +4.7% and +2.4% in the plane and −1.5% along its normal", "values": {"work_of_separation_J_per_m2": 3.22, "shortest_distance_across_A": 1.78, "contact_potential_eV": -2.14}, "standard_errors": {}, "definitions": {"work_of_separation_J_per_m2": "The energy to part the interface into two relaxed slabs, with the film still strained.", "shortest_distance_across_A": "The shortest distance between an atom of the substrate and one of the film.", "contact_potential_eV": "The film's work function less the substrate's, on the bare faces that join."}, "search": ["the learned potential PET-MAD, with D3's dispersion, relaxed 30 placings of 3 pairs of endings, and has a work of separation of 3.28 J/m² for this one", "MoO₂ ends, before relaxing and in one cell of its face, in O, Mo at 1.1 Å, O at 2.1 Å, O at 2.5 Å", "V₅Si₃ ends, before relaxing and in one cell of its face, in V₂Si, V₂ at 1.0 Å, V₂Si₂ at 2.3 Å"], "other_endings": ["in the same DFT with V₅Si₃ ending in Si, V₂Si at 1.0 Å, V₂ at 2.0 Å (the cut goes through a plane of Si₂, and leaves it partly filled, with Si), which ranks 0.47 J/m² behind: contact potential −1.44 eV and work of separation 2.89 J/m², with a bare work function of 4.68 eV for V₅Si₃ and Si–O nearest across (its joined cell's furthest atom, of Si, moved 2.33 Å; less sure, for a rearranged joined cell and a rearranged bare slab)"], "bonding": "shortest distance across 1.78 Å (Si–O, the film's atom first); contacts within 1.17 times their covalent radii and 0.7 Å of both atoms' shortest: Si–O 3.0 per nm² at 1.78–1.82 Å, V–O 18.1 per nm² at 1.90–2.17 Å, V–Mo 6.0 per nm² at 2.49–2.52 Å, Si–Mo 3.0 per nm² at 2.55–2.60 Å", "structure": {"cell_A": [[0.0, 4.912, 0.0], [-13.528, 0.0, 0.0], [0.0, 0.0, 38.4]], "symbols": "O Mo O O Mo O O Mo O O Mo O O Mo O O Mo O O Mo O O Mo O O Mo O O Mo O O Mo O O Mo O O Mo O O Mo O O Mo O O Mo O O Mo O O Mo O O Mo O O Mo O O Mo O O Mo O O Mo O O Mo O O Mo O Si Si V V Si V V V V Si Si V V Si V V Si Si V V Si V V V V Si Si V V Si V V Si Si V V Si V V V V Si Si V V Si V V Si Si V V Si V V V V Si Si V V Si V V", "substrate_atoms": 75, "positions_from_the_learned_potential_A": [[-9.48, 0.17, 6.79], [-10.83, 0.02, 8.13], [-9.47, 3.78, 9.0], [-10.82, 1.4, 9.37], [-9.47, 2.44, 10.54], [-10.82, 3.53, 11.55], [-9.47, 1.07, 11.87], [-10.82, 0.0, 12.96], [-9.46, 3.82, 13.99], [-10.82, 1.42, 14.39], [-9.34, 2.46, 15.38], [-10.84, 3.47, 16.32], [-9.42, 1.11, 16.78], [-10.78, 4.82, 17.7], [-9.51, 3.28, 18.45], [-6.77, 0.17, 6.79], [-8.12, 0.02, 8.13], [-6.77, 3.78, 9.0], [-8.12, 1.4, 9.37], [-6.77, 2.44, 10.54], [-8.12, 3.53, 11.55], [-6.76, 1.07, 11.87], [-8.12, 0.0, 12.96], [-6.75, 3.83, 14.0], [-8.09, 1.36, 14.33], [-6.78, 2.5, 15.43], [-8.08, 3.61, 16.42], [-6.79, 1.17, 16.98], [-8.19, 0.02, 17.94], [-6.71, 3.69, 19.04], [-4.06, 0.17, 6.79], [-5.42, 0.02, 8.13], [-4.06, 3.78, 9.0], [-5.41, 1.4, 9.37], [-4.06, 2.44, 10.54], [-5.41, 3.53, 11.55], [-4.06, 1.07, 11.87], [-5.41, 0.0, 12.96], [-4.06, 3.84, 14.0], [-5.42, 1.37, 14.33], [-4.15, 2.48, 15.36], [-5.39, 3.54, 16.49], [-4.12, 1.09, 16.71], [-5.4, 0.05, 17.86], [-4.07, 3.54, 18.86], [-1.36, 0.17, 6.79], [-2.71, 0.02, 8.13], [-1.35, 3.78, 9.0], [-2.71, 1.4, 9.37], [-1.35, 2.44, 10.54], [-2.71, 3.53, 11.55], [-1.35, 1.07, 11.87], [-2.71, 0.0, 12.96], [-1.34, 3.84, 14.03], [-2.7, 1.43, 14.38], [-1.23, 2.43, 15.43], [-2.72, 3.43, 16.4], [-1.32, 1.0, 16.85], [-2.82, 0.02, 17.74], [-1.52, 3.59, 18.86], [-12.18, 0.17, 6.79], [-0.0, 0.02, 8.13], [-12.18, 3.78, 9.0], [-13.53, 1.4, 9.37], [-12.18, 2.44, 10.54], [-0.0, 3.53, 11.55], [-12.18, 1.07, 11.87], [0.0, 0.0, 12.96], [-12.2, 3.82, 14.01], [-0.0, 1.33, 14.32], [-12.3, 2.44, 15.38], [-13.49, 3.47, 16.6], [-12.16, 1.03, 16.89], [-13.42, 4.81, 17.98], [-13.42, 1.47, 19.35], [-12.99, 1.58, 31.61], [-12.99, 4.04, 31.61], [-1.47, 2.81, 30.68], [-4.21, 2.81, 30.68], [-2.84, 0.36, 30.66], [-5.19, 0.36, 29.68], [-0.49, 0.36, 29.68], [-2.84, 4.02, 28.46], [-2.84, 1.59, 28.46], [-0.61, 2.81, 28.42], [-5.07, 2.81, 28.42], [-0.49, 0.35, 27.12], [-5.2, 0.36, 27.13], [-2.84, 0.35, 26.28], [-4.21, 2.8, 26.14], [-1.47, 2.81, 26.13], [-12.99, 4.04, 25.18], [-12.99, 1.58, 25.18], [-1.49, 0.34, 24.28], [-4.21, 0.35, 24.25], [-2.84, 2.79, 24.09], [-5.19, 2.84, 23.21], [-0.49, 2.76, 23.22], [-2.8, 1.58, 21.92], [-2.87, 4.03, 21.96], [-0.58, 0.22, 22.08], [-5.13, 0.43, 22.01], [-0.4, 2.96, 20.51], [-5.34, 2.64, 20.4], [-2.85, 2.54, 19.66], [-4.07, 0.33, 19.92], [-1.41, 0.39, 19.88], [-6.22, 4.04, 31.61], [-6.23, 1.59, 31.61], [-8.24, 0.35, 30.68], [-10.98, 0.35, 30.68], [-9.61, 2.82, 30.66], [-11.96, 2.81, 29.68], [-7.25, 2.81, 29.68], [-9.61, 1.57, 28.46], [-9.61, 4.05, 28.46], [-7.38, 0.35, 28.42], [-11.84, 0.35, 28.42], [-7.25, 2.81, 27.12], [-11.96, 2.81, 27.13], [-9.61, 2.81, 26.28], [-10.97, 0.35, 26.14], [-8.24, 0.35, 26.13], [-6.22, 1.58, 25.18], [-6.22, 4.04, 25.18], [-8.24, 2.81, 24.23], [-10.97, 2.81, 24.23], [-9.61, 0.34, 24.09], [-11.93, 0.38, 23.24], [-7.27, 0.35, 23.24], [-9.6, 4.05, 21.9], [-9.61, 1.67, 21.99], [-7.35, 2.8, 21.96], [-11.86, 2.9, 21.95], [-7.14, 0.23, 20.43], [-12.11, 0.46, 20.47], [-9.67, 0.6, 19.9], [-10.84, 2.94, 19.75], [-8.19, 2.65, 19.7]], "relaxed_positions_A": [[-9.48, 0.17, 6.79], [-10.83, 0.02, 8.13], [-9.47, 3.78, 9.0], [-10.82, 1.4, 9.37], [-9.47, 2.44, 10.54], [-10.82, 3.53, 11.55], [-9.47, 1.07, 11.87], [-10.82, 0.0, 12.96], [-9.45, 3.83, 14.0], [-10.81, 1.41, 14.37], [-9.42, 2.46, 15.41], [-10.85, 3.52, 16.34], [-9.41, 1.08, 16.78], [-10.85, 4.86, 17.79], [-9.48, 3.33, 18.45], [-6.77, 0.17, 6.79], [-8.12, 0.02, 8.13], [-6.77, 3.78, 9.0], [-8.12, 1.4, 9.37], [-6.77, 2.44, 10.54], [-8.12, 3.53, 11.55], [-6.76, 1.07, 11.87], [-8.12, 0.0, 12.96], [-6.75, 3.83, 13.98], [-8.11, 1.39, 14.33], [-6.72, 2.5, 15.39], [-8.08, 3.62, 16.37], [-6.8, 1.21, 16.9], [-8.11, 0.02, 17.85], [-6.68, 3.67, 19.1], [-4.06, 0.17, 6.79], [-5.42, 0.02, 8.13], [-4.06, 3.78, 9.0], [-5.41, 1.4, 9.37], [-4.06, 2.44, 10.54], [-5.41, 3.53, 11.55], [-4.06, 1.07, 11.87], [-5.41, 0.0, 12.96], [-4.07, 3.84, 14.0], [-5.43, 1.36, 14.32], [-4.18, 2.47, 15.41], [-5.41, 3.61, 16.47], [-4.13, 1.11, 16.8], [-5.56, 0.05, 17.88], [-4.09, 3.58, 18.88], [-1.36, 0.17, 6.79], [-2.71, 0.02, 8.13], [-1.35, 3.78, 9.0], [-2.71, 1.4, 9.37], [-1.35, 2.44, 10.54], [-2.71, 3.53, 11.55], [-1.35, 1.07, 11.87], [-2.71, 0.0, 12.96], [-1.34, 3.83, 14.02], [-2.71, 1.42, 14.38], [-1.23, 2.44, 15.44], [-2.71, 3.43, 16.39], [-1.31, 1.06, 16.84], [-2.75, 0.05, 17.77], [-1.47, 3.54, 18.87], [-12.18, 0.17, 6.79], [-0.0, 0.02, 8.13], [-12.18, 3.78, 9.0], [-13.53, 1.4, 9.37], [-12.18, 2.44, 10.54], [-0.0, 3.53, 11.55], [-12.18, 1.07, 11.87], [0.0, 0.0, 12.96], [-12.19, 3.82, 13.99], [-0.0, 1.34, 14.31], [-12.29, 2.47, 15.38], [-13.5, 3.53, 16.54], [-12.15, 1.11, 16.89], [-13.4, 4.85, 17.94], [-13.37, 1.47, 19.37], [-12.94, 1.58, 31.64], [-12.94, 4.04, 31.63], [-1.43, 2.81, 30.7], [-4.16, 2.81, 30.7], [-2.8, 0.36, 30.69], [-5.15, 0.35, 29.7], [-0.44, 0.35, 29.7], [-2.8, 4.02, 28.49], [-2.8, 1.59, 28.48], [-0.57, 2.81, 28.44], [-5.03, 2.81, 28.44], [-0.44, 0.35, 27.15], [-5.15, 0.35, 27.15], [-2.79, 0.35, 26.31], [-4.16, 2.8, 26.16], [-1.43, 2.81, 26.16], [-12.94, 4.04, 25.2], [-12.94, 1.58, 25.21], [-1.43, 0.36, 24.29], [-4.17, 0.35, 24.26], [-2.8, 2.79, 24.12], [-5.13, 2.83, 23.24], [-0.45, 2.77, 23.24], [-2.76, 1.59, 21.95], [-2.81, 4.02, 21.98], [-0.54, 0.25, 22.07], [-5.06, 0.4, 22.0], [-0.34, 2.89, 20.56], [-5.36, 2.69, 20.39], [-2.82, 2.66, 19.72], [-4.04, 0.41, 19.87], [-1.4, 0.39, 19.86], [-6.18, 4.04, 31.64], [-6.18, 1.58, 31.63], [-8.19, 0.35, 30.7], [-10.93, 0.35, 30.7], [-9.56, 2.81, 30.69], [-11.91, 2.81, 29.7], [-7.21, 2.81, 29.7], [-9.56, 1.57, 28.49], [-9.56, 4.05, 28.48], [-7.33, 0.35, 28.44], [-11.79, 0.35, 28.44], [-7.21, 2.81, 27.15], [-11.91, 2.81, 27.15], [-9.56, 2.8, 26.31], [-10.92, 0.35, 26.16], [-8.19, 0.35, 26.16], [-6.18, 1.58, 25.2], [-6.17, 4.04, 25.21], [-8.19, 2.8, 24.27], [-10.93, 2.8, 24.25], [-9.55, 0.31, 24.12], [-11.88, 0.4, 23.26], [-7.22, 0.32, 23.27], [-9.54, 4.04, 21.92], [-9.58, 1.63, 22.04], [-7.3, 2.73, 22.01], [-11.8, 2.92, 21.96], [-7.12, 0.21, 20.49], [-12.02, 0.39, 20.47], [-9.58, 0.6, 19.91], [-10.79, 2.88, 19.74], [-8.25, 2.75, 19.79]], "largest_force_eV_per_A": 0.061}, "notes_on_the_results": {"warnings": ["The joined cell has rearranged, moving an atom of O in MoO₂ by 2.8 Å, and another search could end elsewhere.", "The crystals have begun to react or mix, and the values include that. These atoms have lost at least half of their shortest bonds to their own crystal, and are bonded to the other: 1 O of MoO₂ (from Mo to V)."]}, "run_times": ["structure search with the learned potential PET-MAD and D3 (139 atoms): 334 s on 16 vCPUs (Intel Xeon).", "r²SCAN+rVV10 relaxation of a slab in our DFT code, 5 runs (64 to 139 atoms): 99 to 1,414 s each on 16 vCPUs (AMD EPYC).", "r²SCAN+rVV10 single point of a slab in our DFT code, 2 runs (139 atoms): 223 to 403 s each on 60 vCPUs (AMD EPYC, Intel Xeon).", "r²SCAN+rVV10 single point of a slab in our DFT code, 3 runs (64 to 75 atoms): 87 to 181 s each on 16 vCPUs (AMD EPYC, Intel Xeon)."]}